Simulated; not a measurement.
{"formula": "NiHg4", "space_group": "Im-3m", "property": "Seebeck coefficient against doping and temperature", "of": {"carriers": "electrons"}, "method": {"name": "Boltzmann equation at a constant relaxation time, on HSE06's bands with spin–orbit coupling, as our own script fitted them to its levels and r²SCAN's", "program": "The DFT code and BoltzTraP2 26.3.1", "known_error": "In our tests on five undoped semimetals at 300 K, it had the wrong sign in two, and missed the measured coefficients by 8 to 79 μV/K, while it gave another, Fe₂VAl, a false gap of about 1 eV. In later tests with the DFT code on ScAs and WSi₂, whose bands overlap by over 1 eV, it had the right signs, and missed their small coefficients by up to 7 μV/K. Our only test on a doped crystal whose bands overlap by over 0.1 eV in r²SCAN was Cu₃SbSe₄, which is really a semiconductor, and there it missed measured coefficients by up to 370 μV/K."}, "notes": ["Each mass is that of one parabolic band with as many electrons and the same conductivity or Seebeck coefficient. Those are of the electrons alone, and count the undoped crystal's own among them.", "While one sign of carrier conducts, the coefficient depends on how the relaxation time changes with energy, and not on its length. The second set of values has scattering in proportion to the density of states, which in doped crystals missed measurements by more, nearly always falling short, and sometimes had the wrong sign. Among undoped semimetals it had the measured sign in CoSi, NbP, NbAs, TaAs and ScAs, but on r²SCAN's bands not in Fe₂VAl.", "Doping only moves the Fermi level in the static crystal's bands, which is crude at 10²¹ per cm³. Phonon drag and polarons are left out, and whether the crystal can be so doped or so heated isn't calculated."], "caution": "Some of these results are doubtful; see the notes after them.", "values": {"seebeck_coefficient_microvolt_per_K": null}, "structure": {"cell": {"a": 6.075}, "sites": [["Ni", "2a", 0, 0, 0], ["Hg", "8c", 0.25, 0.25, 0.25]], "relaxed_in": "r²SCAN", "starting_structure": "a calculated one from the Materials Project"}, "ground_state": {"method": "r²SCAN", "program": "dft", "energy_above_hull_meV_per_atom": 0, "magnetic_order": "none"}, "notes_on_the_results": {"notes": ["The interpolation misses further points by about 13 meV, which is more than our check allows. So the figures are only a guide, and aren't counted as this crystal's values.", "The bands are r²SCAN's, corrected by a fit to HSE06's own levels at 48 k-points. Near the edges the fit misses a point that is left out of it by about 5 meV, on average.", "The bands have an overlap of 1.49 eV, against an overlap of 0.95 eV in r²SCAN with spin–orbit coupling. A narrow gap or an overlap can change much with the method, and these results with it. HSE06 was made self-consistent on a thin k-mesh, which can widen a narrow gap by about 0.05 eV.", "Within 0.3 eV of their bottom, the conduction bands have minima at H (one valley, shared by 2 bands). Valleys with a barrier of under 15 meV between them count as one.", "BoltzTraP2 interpolated the bands from 609 k-points that symmetry leaves distinct, and misses further points in and around the overlap by about 13 meV.", "If the real crystal has a gap, even HSE06 may leave it too narrow or closed, since the structure was relaxed without one, which can move the bonds that set it.", "The undoped crystal's own electrons and holes change the coefficient by 10 μV/K or more up to 10²¹ per cm³ at 300 K, up to 10²¹ at 600 K and up to 10²¹ at 900 K, and the second set's often at heavier doping and lower temperature too. Those values, of which some even have their sign reversed, hang on the overlap, and on giving electrons and holes the same relaxation time.", "The undoped values hang on the overlap, and the coefficient above all on the assumption that electrons and holes have the same relaxation time. At 300, 600 and 900 K the two sets disagree even in its sign, so the bands alone don't settle it.", "No doping that was calculated gives the coefficient the carriers' own sign, so they have no power factor."]}, "run_times": {"this_property": ["r²SCAN+SOC single point with band energies, 3 runs (5 atoms, 8×8×8 k-mesh): from 20 s (bands at 7 k-points) to 28 s (bands at 27 k-points) on 4 vCPUs (Intel Xeon), summing to 73 s.", "r²SCAN+SOC single point with band energies, 6 runs (5 atoms, 8×8×8 k-mesh): from 8 s (bands at 46 k-points) to 31 s (bands at 126 k-points) on 16 vCPUs (Intel Xeon), summing to 2.1 min.", "Gaussian-process model of a hybrid's correction to the bands, 3 runs: 2 s each on 4 vCPUs (AMD EPYC), summing to 6 s.", "HSE06+SOC single point with band energies, 2 runs (5 atoms, 32 k-points, light settings): 58 s (bands at 18 k-points) and 98 s (bands at 23 k-points) on 16 vCPUs (Intel Xeon).", "BoltzTraP2, band interpolation and Boltzmann transport (5 atoms, 12 bands, 609 irreducible k-points): 20 s on 4 vCPUs (AMD EPYC).", "BoltzTraP2, band interpolation and search for valleys (5 atoms, 12 bands, 609 irreducible k-points): 14 s on 4 vCPUs (AMD EPYC).", "Together these used 84 vCPU-minutes."]}}